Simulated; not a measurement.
{"material": "amorphous SiO₂/largely crystalline HfO₂ with an oxide layer of 75% Tb and 25% Y", "family": "dipole layers between amorphous silica and largely crystalline hafnia", "design": {"dopant": "Tb", "codopant": "Y", "share": 25}, "added_cations_1e14_per_cm2": {"Tb": 5.44, "Y": 1.81}, "method": "Learned potentials made this structure. NEP89 quenched the two films, and PET-MAD relaxed them, and then, with every mass set to 25 u, melted the middle of the stack at 5000 K, held it at 3200 K for 4.5 ps, cooled it to 1400 K in 9 ps and then to 100 K, and relaxed it. r²SCAN in our DFT code at 500 eV (PAW, Γ point, dipole correction) then relaxed it for up to 12 steps, towards 0.12 eV/Å. Atoms tagged 0 stayed where the potentials put them, and those tagged 2 moved as one body. The undoped stacks' and crystalline oxides' values were calculated beforehand in our DFT code, with the same PAW files. A threshold shift is the vacuum step of a blank, which is the same stack with a layer of HfO₂, less this stack's. The learned potential is poor for open 4f shells, so it melted Y in place of Tb, and only the DFT relaxation tells the two apart. There Tb is trivalent, with its 4f electrons held in the core, so their levels are left out of the gap.", "check_against_measurements": "This method missed its check: for six elements, differences between mean shifts were 0.32 V off, where 0.25 was allowed and predicting no change gives 0.44. That supports a large change's direction, and not its size. The other quantities are unchecked. No measured shift was compared for Tb. Measured with Y alone, in other stacks: −0.14 V for 0.1 nm of its oxide, and −0.22 V for 0.7 nm (Zheng et al., IEEE Transactions on Electron Devices, 2022).", "limits": "There is no silicon channel, gate metal or fixed charge, and the layer was put at the interface by hand. The potentials have no explicit long-range electrostatics. PET-MAD's energies favour large dipoles more than r²SCAN's do, so it probably exaggerates differences between layers. The slab's free faces can set its gap. The melt's height is fixed by an assumed volume for each oxide, which the added thickness mostly repeats.", "note": "This is one small glass. Its step scatters from glass to glass by 0.6 to 1.2 V, depending on the layer, so only the mean of many is a prediction. A state's shares are as our DFT code divides it among the atoms, and another division would give other shares.", "caution": "Some of these results are doubtful; see the notes after them.", "zero_of_the_shifts": "The blank only adds HfO₂ to HfO₂, which should shift nothing, yet its vacuum step lies 0.26 ± 0.05 V from that of the stack with no layer, for an unknown cause. So the zero of these shifts is unsure by about that much, and those from the blank were mostly more negative than the measured ones.", "threshold_shift_of_all_cells_V": {"mean": -0.45, "standard_error": 0.07, "cells": 126, "mean_from_the_stack_with_no_layer": -0.193}, "r2SCAN": {"vacuum_step_hafnia_less_silica_eV": -0.004, "slab_gap_eV": 3.072, "highest_filled_state_shares": {"Si": 0.0, "O": 0.95, "Hf": 0.04, "Y": 0.0, "Tb": 0.0}, "lowest_empty_state_shares": {"Si": 0.47, "O": 0.53, "Hf": 0.0, "Y": 0.0, "Tb": 0.0}, "threshold_shift_V": -1.623, "largest_force_left_eV_per_angstrom": 0.08, "dopants": {"Tb": {"effective_coordination_number": 5.15, "oxygen_bond_angstrom": 2.268, "share_of_its_oxygens_on_Si": 0.5, "share_of_its_oxygens_on_Hf": 0.42}, "Y": {"effective_coordination_number": 5.5, "oxygen_bond_angstrom": 2.256, "share_of_its_oxygens_on_Si": 0.36, "share_of_its_oxygens_on_Hf": 0.73}}, "Si_O_Si_bridges": 40, "oxygens_on_one_Si": 15, "O_O_bonds": 0}, "structure_from_the_learned_potentials": {"cell_angstrom": [10.5, 10.5, 29.0], "elements": "Si Si O O Si O O Si O Si Si Si O O O O Si Si O O O O Si O O O O O Si O Si O O O O O Si O Si O Si O O O O O O O O O Si O Si Si Si Si O Si O O O O O Si Si O O O O O O Si O O O O O O Hf O O O O O Hf O O Hf O Hf O O Hf O O O Hf Hf O Hf Hf O O Hf O O O O Hf Hf O Hf Hf Hf O O O O Hf O O O O O O O Hf O Hf Hf O O Hf O O O O Hf Hf Hf O Hf O O O O Y Tb Tb Tb O O O O O Tb O Tb O Tb O O Y O", "tags": "10011110111001011101001010100101101010011100011111101000111000010011101011221221211222222111112112122221121222212121111222111111212221212121112211111111111111111111", "positions_angstrom": [[8.168, 2.509, 11.238], [10.06, 7.42, 6.164], [2.42, 7.739, 7.302], [3.537, 8.26, 9.678], [0.926, 10.088, 15.699], [0.708, 3.306, 9.388], [6.063, 5.72, 9.906], [6.4, 3.985, 6.71], [5.881, 0.07, 10.707], [1.305, 3.648, 13.694], [5.822, 0.257, 14.995], [7.18, 6.887, 5.858], [9.618, 8.591, 7.216], [10.353, 3.213, 14.344], [2.889, 2.609, 8.226], [1.024, 10.003, 10.304], [0.499, 3.777, 10.924], [7.388, 4.909, 9.419], [6.654, 5.325, 5.768], [0.386, 5.378, 10.858], [2.307, 5.9, 5.507], [6.117, 7.909, 5.127], [4.934, 5.092, 10.951], [0.992, 3.598, 6.7], [4.082, 4.154, 9.894], [8.722, 7.001, 5.298], [2.053, 8.065, 11.828], [6.251, 1.048, 8.274], [8.091, 9.01, 7.581], [5.386, 4.371, 12.289], [3.432, 8.661, 8.152], [10.427, 9.153, 12.726], [9.901, 0.045, 15.363], [0.709, 1.144, 8.148], [7.396, 3.658, 10.414], [4.889, 4.062, 7.28], [9.558, 6.326, 10.809], [2.571, 5.163, 7.981], [4.986, 8.916, 5.752], [10.208, 7.797, 10.451], [1.481, 0.043, 8.929], [7.198, 9.182, 12.595], [0.806, 8.001, 5.26], [0.138, 6.085, 6.925], [6.625, 2.439, 6.129], [4.465, 0.845, 15.74], [8.191, 1.244, 10.198], [8.786, 6.2, 12.192], [9.673, 3.042, 11.427], [8.671, 5.884, 9.524], [3.599, 7.874, 11.257], [2.778, 10.134, 8.145], [0.614, 8.743, 11.376], [1.266, 2.675, 8.035], [3.678, 4.028, 8.347], [6.469, 0.862, 6.649], [3.969, 6.34, 11.387], [5.834, 9.881, 12.203], [7.568, 2.206, 12.657], [7.447, 4.266, 7.91], [7.717, 10.283, 6.593], [4.834, 8.659, 7.358], [3.55, 8.438, 5.065], [7.0, 0.355, 9.581], [1.484, 5.181, 6.755], [7.299, 7.582, 7.343], [1.557, 3.379, 12.068], [7.764, 9.497, 9.071], [2.012, 9.75, 14.535], [5.354, 0.035, 5.725], [5.458, 0.483, 13.387], [2.321, 7.546, 5.688], [2.529, 7.859, 20.259], [7.834, 7.884, 20.226], [3.637, 4.373, 23.883], [6.083, 7.868, 23.931], [5.129, 0.839, 20.095], [6.402, 6.116, 22.119], [7.519, 0.868, 22.399], [5.321, 5.921, 17.963], [3.682, 6.112, 21.923], [10.297, 4.377, 20.004], [5.083, 7.824, 19.901], [8.936, 9.615, 21.922], [7.52, 4.367, 22.405], [8.89, 7.868, 23.88], [3.636, 0.868, 23.874], [2.271, 7.865, 22.401], [6.078, 0.863, 23.924], [1.308, 4.442, 18.486], [0.168, 9.733, 18.404], [2.714, 9.533, 18.293], [9.196, 9.657, 19.812], [9.701, 7.28, 14.736], [8.884, 0.87, 23.875], [4.704, 3.688, 15.662], [1.238, 7.932, 18.514], [10.184, 6.115, 23.508], [5.495, 2.603, 18.291], [2.271, 4.367, 22.405], [4.936, 9.613, 23.503], [6.401, 2.618, 22.117], [1.156, 9.616, 22.121], [6.604, 4.349, 18.583], [2.151, 4.212, 16.648], [6.082, 4.363, 23.935], [10.312, 7.872, 19.983], [8.93, 2.621, 21.923], [4.933, 6.114, 23.51], [2.268, 0.868, 22.403], [3.681, 2.624, 21.924], [9.222, 6.133, 19.768], [7.522, 7.865, 22.404], [4.064, 2.597, 19.836], [1.152, 6.115, 22.114], [7.776, 0.933, 20.243], [5.115, 4.414, 20.016], [1.664, 0.793, 16.555], [9.24, 2.649, 19.769], [8.888, 4.373, 23.881], [3.684, 9.613, 21.918], [1.151, 2.616, 22.113], [2.58, 0.835, 20.288], [5.294, 9.748, 18.129], [2.56, 4.362, 20.129], [10.314, 0.96, 20.111], [1.324, 0.889, 18.673], [7.068, 1.216, 15.374], [10.183, 9.615, 23.51], [3.971, 6.153, 19.793], [0.833, 7.863, 23.931], [0.827, 0.868, 23.932], [4.933, 2.616, 23.51], [5.944, 9.218, 15.426], [0.831, 4.364, 23.931], [7.763, 4.28, 20.241], [3.64, 7.866, 23.873], [4.008, 9.578, 19.822], [10.182, 2.616, 23.508], [6.558, 0.844, 18.607], [7.903, 5.971, 18.253], [3.187, 2.453, 16.123], [6.407, 9.614, 22.111], [8.93, 6.118, 21.922], [7.914, 9.782, 18.247], [2.448, 2.747, 14.349], [3.656, 9.284, 16.195], [6.661, 7.897, 18.357], [6.123, 3.183, 13.918], [9.308, 5.272, 14.065], [1.126, 8.565, 16.429], [1.201, 5.289, 13.9], [4.547, 8.861, 12.079], [7.817, 4.012, 15.085], [0.191, 6.122, 18.206], [8.705, 9.05, 14.077], [0.209, 2.64, 18.179], [1.415, 7.53, 14.278], [2.715, 6.311, 18.204], [8.952, 2.266, 15.825], [8.008, 2.593, 18.078], [3.382, 7.328, 15.27], [3.826, 5.578, 16.333], [2.856, 2.354, 18.254]]}, "structure_after_r2SCAN": {"cell_angstrom": [10.5, 10.5, 29.0], "elements": "Si Si O O Si O O Si O Si Si Si O O O O Si Si O O O O Si O O O O O Si O Si O O O O O Si O Si O Si O O O O O O O O O Si O Si Si Si Si O Si O O O O O Si Si O O O O O O Si O O O O O O Hf O O O O O Hf O O Hf O Hf O O Hf O O O Hf Hf O Hf Hf O O Hf O O O O Hf Hf O Hf Hf Hf O O O O Hf O O O O O O O Hf O Hf Hf O O Hf O O O O Hf Hf Hf O Hf O O O O Y Tb Tb Tb O O O O O Tb O Tb O Tb O O Y O", "tags": "10011110111001011101001010100101101010011100011111101000111000010011101011221221211222222111112112122221121222212121111222111111212221212121112211111111111111111111", "positions_angstrom": [[8.214, 2.537, 11.186], [10.06, 7.42, 6.164], [2.42, 7.739, 7.302], [3.568, 8.245, 9.661], [0.981, 10.214, 15.458], [0.682, 3.324, 9.354], [6.071, 5.747, 9.874], [6.4, 3.985, 6.71], [5.921, 0.117, 10.684], [1.404, 3.714, 13.6], [5.924, 0.273, 14.937], [7.18, 6.887, 5.858], [9.618, 8.591, 7.216], [10.479, 3.247, 14.266], [2.889, 2.609, 8.226], [1.046, 10.05, 10.324], [0.521, 3.856, 10.868], [7.397, 4.933, 9.406], [6.654, 5.325, 5.768], [0.439, 5.453, 10.731], [2.307, 5.9, 5.507], [6.117, 7.909, 5.127], [4.953, 5.114, 10.929], [0.992, 3.598, 6.7], [4.099, 4.164, 9.884], [8.722, 7.001, 5.298], [2.056, 8.069, 11.769], [6.251, 1.048, 8.274], [8.091, 9.01, 7.581], [5.447, 4.397, 12.248], [3.432, 8.661, 8.152], [10.412, 9.077, 12.692], [9.942, 0.125, 15.158], [0.709, 1.144, 8.148], [7.396, 3.679, 10.394], [4.889, 4.062, 7.28], [9.598, 6.381, 10.706], [2.571, 5.163, 7.981], [4.986, 8.916, 5.752], [10.238, 7.854, 10.337], [1.492, 0.055, 8.936], [7.228, 9.103, 12.462], [0.806, 8.001, 5.26], [0.138, 6.085, 6.925], [6.625, 2.439, 6.129], [4.543, 0.884, 15.604], [8.258, 1.293, 10.114], [8.841, 6.253, 12.09], [9.67, 3.191, 11.405], [8.682, 5.907, 9.454], [3.612, 7.88, 11.244], [2.778, 10.134, 8.145], [0.618, 8.76, 11.33], [1.266, 2.675, 8.035], [3.678, 4.028, 8.347], [6.469, 0.862, 6.649], [3.984, 6.348, 11.385], [5.882, 9.861, 12.142], [7.637, 2.141, 12.586], [7.447, 4.266, 7.91], [7.717, 10.283, 6.593], [4.834, 8.659, 7.358], [3.55, 8.438, 5.065], [7.043, 0.383, 9.566], [1.484, 5.181, 6.755], [7.299, 7.582, 7.343], [1.604, 3.447, 11.968], [7.78, 9.508, 9.067], [2.064, 9.868, 14.303], [5.354, 0.035, 5.725], [5.567, 0.47, 13.326], [2.321, 7.546, 5.688], [2.564, 7.962, 20.007], [7.868, 7.994, 19.946], [3.676, 4.482, 23.631], [6.122, 7.976, 23.679], [5.167, 0.951, 19.861], [6.441, 6.224, 21.867], [7.558, 0.976, 22.147], [5.337, 6.024, 17.708], [3.721, 6.221, 21.671], [10.336, 4.468, 19.745], [5.115, 7.93, 19.633], [8.975, 9.724, 21.67], [7.559, 4.476, 22.153], [8.929, 7.977, 23.628], [3.675, 0.977, 23.622], [2.31, 7.974, 22.149], [6.117, 0.972, 23.672], [1.336, 4.537, 18.249], [0.187, 9.827, 18.171], [2.728, 9.647, 18.066], [9.206, 9.754, 19.562], [9.668, 7.287, 14.698], [8.923, 0.978, 23.623], [4.786, 3.778, 15.558], [1.264, 8.029, 18.309], [10.223, 6.224, 23.256], [5.478, 2.701, 18.041], [2.31, 4.476, 22.153], [4.975, 9.722, 23.25], [6.44, 2.726, 21.865], [1.195, 9.725, 21.869], [6.618, 4.448, 18.328], [2.202, 4.293, 16.421], [6.12, 4.471, 23.682], [10.342, 7.97, 19.753], [8.969, 2.73, 21.671], [4.972, 6.223, 23.258], [2.307, 0.976, 22.151], [3.72, 2.732, 21.672], [9.239, 6.232, 19.514], [7.562, 7.974, 22.152], [4.095, 2.705, 19.609], [1.191, 6.224, 21.862], [7.809, 1.035, 19.992], [5.152, 4.525, 19.771], [1.701, 0.913, 16.326], [9.253, 2.756, 19.534], [8.927, 4.482, 23.628], [3.723, 9.722, 21.666], [1.19, 2.725, 21.861], [2.615, 0.936, 20.043], [5.305, 9.87, 17.892], [2.594, 4.481, 19.881], [10.348, 1.078, 19.865], [1.336, 0.985, 18.453], [7.135, 1.247, 15.357], [10.222, 9.724, 23.258], [4.005, 6.259, 19.542], [0.872, 7.972, 23.678], [0.866, 0.976, 23.68], [4.972, 2.725, 23.257], [6.125, 9.228, 15.324], [0.87, 4.472, 23.679], [7.796, 4.392, 19.986], [3.679, 7.975, 23.621], [4.048, 9.691, 19.582], [10.221, 2.725, 23.255], [6.578, 0.96, 18.362], [7.929, 6.051, 17.996], [3.279, 2.542, 15.989], [6.446, 9.723, 21.859], [8.969, 6.226, 21.67], [7.947, 9.913, 17.983], [2.608, 2.836, 14.178], [3.638, 9.358, 16.001], [6.678, 8.007, 18.055], [6.181, 3.151, 13.864], [9.355, 5.282, 13.956], [1.185, 8.696, 16.201], [1.261, 5.35, 13.779], [4.56, 8.888, 12.034], [7.884, 4.004, 14.965], [0.218, 6.224, 17.97], [8.643, 9.057, 14.079], [0.176, 2.73, 17.87], [1.383, 7.603, 14.138], [2.734, 6.415, 17.949], [9.095, 2.3, 15.773], [7.994, 2.697, 17.868], [3.416, 7.446, 15.044], [3.854, 5.685, 16.091], [2.828, 2.483, 18.061]]}, "notes_on_the_results": {"known_limit": "Where our DFT code holds a lanthanide's 4f shell in the core, it uses pslibrary's PAW files with an added f projector. That projector was set by agreement with VASP, so a repeat in VASP isn't wholly independent. "}, "run_times": ["melt and quench of 2 cells with the learned potential PET-MAD, 64 runs (164 atoms): 2,499 to 4,549 s each on 4 vCPUs (AMD EPYC, Intel Xeon).", "r²SCAN relaxation in our DFT code, 127 runs (164 atoms): 147 to 1,082 s each on 16 vCPUs (AMD EPYC, Intel Xeon).", "HSE06 single point in our DFT code, 4 runs (164 atoms): 562 to 1,181 s each on 16 vCPUs (AMD EPYC, Intel Xeon)."]}